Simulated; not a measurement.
{"formula": "LaU2O6", "space_group": "P2_1", "property": "effective masses", "method": {"name": "r²SCAN+U without spin–orbit coupling or phonons, as the bare bands' conductivity masses, averaged over each edge's carriers at 300 K", "program": "The DFT code and BoltzTraP2 26.3.1"}, "notes": ["A carrier's mass is the harmonic mean over directions.", "The distance to the next band is the least at one k-point, among the states within 0.1 eV of the edge.", "A density-of-states mass is that of one band with both spins which would hold as many carriers.", "The moments are held in their order, which a real crystal may have lost at 300 K. Another order, even of nearly the same energy, can halve or double a heavy mass.", "Values are capped at 50 mₑ. A heavier mass is only rough, and the interpolation's noise can make it far too light.", "These masses can depend strongly on the U, and with the same U two codes differed by a quarter in one of our tests. Real carriers in such a crystal may hop as small polarons, which are left out.", "In reality an actinide's 5f bands are much changed by spin–orbit coupling and by correlation, which are left out, so the figures for any edge that is made of them are only a rough guide.", "Coordinates of k are in the reciprocal axes of the conventional cell.", "The remaining notes are on the crystal's structure and ground state.", "The ground state's moments on uranium are the spins alone, without the orbital moments that spin–orbit coupling brings. The real moments on uranium, and their order, may be quite different, or they may vanish.", "The ground state's two gaps alone don't show whether spin–orbit coupling has inverted the bands.", "In our tests on UO₂, CeO₂ and CeF₃, the gap in r²SCAN+U was about 1 to 3 eV too narrow (against the measured gaps in Chen and Kaltsoyannis, J. Phys. Chem. C 126, 11426, 2022; Lukens et al., Chemical Science, 2023; and Itoh et al., Journal of Luminescence, 2009).", "With spin–orbit coupling a gap in r²SCAN+U is usually too narrow, unless the bands are inverted, so it needn't be nearer the real one than the gap without.", "r²SCAN+U can choose the wrong magnetic order, or give one to a crystal that really has none.", "With a U, an order of the f orbitals can distort a crystal far more than it really does."], "caution": "Some of these results are doubtful; see the notes after them.", "structure": {"cell": {"a": 6.749, "b": 4.007, "c": 9.313, "beta": 90.46}, "sites": [["La", "2a", 0.2491, 0, 0.4998], ["U", "2a", 0.0839, 0.5092, 0.8367], ["U", "2a", 0.414, 0.4979, 0.1636], ["O", "2a", 0.0839, 0.4941, 0.6029], ["O", "2a", 0.0866, 0.513, 0.086], ["O", "2a", 0.2641, 0.0102, 0.2244], ["O", "2a", 0.266, 0.9839, 0.7754], ["O", "2a", 0.4105, 0.5049, 0.3928], ["O", "2a", 0.4168, 0.4851, 0.9315]], "relaxed_in": "r²SCAN+U (U = 1 eV on uranium)", "starting_structure": "a calculated one from the Alexandria database"}, "values": {"electron_mass_mₑ": 9.3, "electron_masses_by_direction_mₑ": {"along b": 5.9, "along a": 8.1, "normal to the ab plane": 35}, "electron_density_of_states_mass_mₑ": 6.9, "effective_density_of_conduction_states_at_300_K_per_cm3": 4.5e+20, "conduction_bottom_at": "near k = (0.45, 0, −0.21)", "distance_to_the_next_conduction_band_of_its_spin_eV": 0.01, "distance_to_the_conduction_bottom_of_the_other_spin_eV": 0.56, "hole_mass_mₑ": 9.4, "hole_masses_by_direction_mₑ": {"along b": 3.5, "at 9° from a": 39, "at 9° from the normal to the ab plane": "over 50"}, "hole_density_of_states_mass_mₑ": 5.4, "effective_density_of_valence_states_at_300_K_per_cm3": 3.1e+20, "valence_top_at": "zone-boundary point k = (0.5, 0, 0)", "distance_to_the_next_valence_band_of_its_spin_eV": 0.04, "distance_to_the_valence_top_of_the_other_spin_eV": 2.33}, "ground_state": {"method": "r²SCAN+U", "program": "dft", "energy_above_hull_meV_per_atom": 10, "magnetic_order": "ferromagnetic", "kind_of_order_is_decided_in_this_method": false}, "notes_on_the_results": {"notes": ["The conduction band comes within 0.02 eV of its bottom at the zone-boundary point k = (0.5, 0, 0) too.", "Holes, whose edge lies at the zone-boundary point k = (0.5, 0, 0): 3.51 mₑ along b, 39.1 at 9° from a and 98 at 9° from the normal to the ab plane, with a harmonic mean of 9.36. Their density-of-states mass, that of one band with both spins which would hold as many carriers as all their valleys do, is 5.36 mₑ. At the edge's own wavevector, the next band of its spin lies 0.09 eV lower. Among the states within 0.1 eV of the edge, that vertical distance falls to about 0.04 eV. The other spin's edge lies about 2.33 eV lower.", "HSE06 puts the conduction bottom near k = (0.5, 0.28, −0.5), so the electrons' masses may differ from these.", "HSE06 puts the valence top at zone-boundary point k = (0, 0, 0.5), so the holes' masses may differ from these.", "The gap of these bands, 0.69 eV, is well under HSE06's, 1.76, so their edges may be other states than the real ones, or have other shapes.", "The remaining notes are on the crystal's structure and ground state.", "The crystal's relaxation began in space group P-3m1 with 9 atoms in the primitive cell, and didn't keep that symmetry.", "The magnetic order is undecided, since an order that lay near or below parallel spins in rougher runs has no final run on this structure."], "on_the_method": {"known_error": "We have no test on magnets or on bands as narrow as its electrons' and holes', whose masses depend strongly on the functional and the U, and whose real carriers often hop as small polarons."}}, "run_times": {"this_property": ["r²SCAN+U single point with band energies, 6 runs (18 atoms, 360 k-points, spin-polarised): from 3.3 min (bands at 1 k-point) to 13 min (bands at 320 k-points) on 16 vCPUs (Intel Xeon), summing to 40 min.", "BoltzTraP2, band interpolation and Boltzmann transport (18 atoms, 10 bands, 328 irreducible k-points): 6 s on 4 vCPUs (Intel Xeon).", "Together these used 11 vCPU-hours."]}}